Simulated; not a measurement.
{"formula": "W2Mo5Cr", "space_group": "P2/m", "property": "Bader charges", "method": {"name": "r²SCAN, with Bader's analysis of the density", "program": "our DFT code", "known_error": "In our tests on over 100 crystals, our DFT code's and VASP's mean charges of an element differed by 0.01 e in the median, and by about 0.3 e at most, in perchlorates, where our DFT code's match a calculation with all the electrons."}, "notes": ["Sites are numbered by element in the order of the structure's list, and are given only where an element's atoms differ by 0.05 e or more.", "A Bader charge is not an oxidation state: in a salt it's usually smaller, and in an alloy it also counts how the atoms share the space.", "Our own script averages the atoms' charges, and gives any maximum of the density on a bond between two like atoms of a non-metal or metalloid to those atoms.", "Electrons between the atoms, as in an electride, count as an atom's unless the density has a maximum there.", "The values leave out spin–orbit coupling.", "The remaining notes are on the crystal's structure and ground state.", "r²SCAN puts the magnetic metals Cr, Fe and Co too low in energy beside many of their compounds, so one that has been made can seem unstable, most of all where that element is among its competing phases.", "r²SCAN can give a metal moments that are too large, or that the real one lacks, and can choose the wrong order."], "values": {"mean_charges_e": {"W": -0.19, "Mo": 0.0, "Cr": 0.36}, "charges_of_unlike_sites_e": {"Mo1": 0.03, "Mo2": -0.02, "Mo3": 0.0, "Mo4": -0.01, "Mo5": -0.01, "Mo6": 0.03}, "mean_basin_volumes_Å3": {"W": 16.9, "Mo": 15.4, "Cr": 11.6}}, "structure": {"cell": {"a": 5.423, "b": 4.422, "c": 10.369, "beta": 99.99}, "sites": [["W", "2m", 0.1294, 0, 0.3764], ["W", "2m", 0.3768, 0, 0.1236], ["Mo", "1b", 0, 0.5, 0], ["Mo", "1f", 0, 0.5, 0.5], ["Mo", "2m", 0.1285, 0, 0.8764], ["Mo", "2m", 0.376, 0, 0.6247], ["Mo", "2n", 0.2514, 0.5, 0.2488], ["Mo", "2n", 0.2517, 0.5, 0.7493], ["Cr", "1e", 0.5, 0.5, 0], ["Cr", "1h", 0.5, 0.5, 0.5]], "relaxed_in": "r²SCAN", "starting_structure": "a calculated one from the Alexandria database"}, "ground_state": {"method": "r²SCAN", "program": "our DFT code", "energy_above_hull_meV_per_atom": 72, "magnetic_order": "ferrimagnetic"}, "run_times": {"this_property": ["Our DFT code, r²SCAN single point with Bader charges (16 atoms, 360 k-points, spin-polarised): 1.7 min on 16 vCPUs (AMD EPYC)."]}}